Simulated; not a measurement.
{"formula": "CaY2Se4", "space_group": "P2/m", "property": "band gap under pressure", "method": {"name": "r²SCAN+rVV10, from cells of slightly less and more volume with the shape and atoms relaxed, at 0 K", "program": "dft", "known_error": "In our tests of r²SCAN on nine mostly stiff crystals without moments, the gap's dE/d ln V was on average 1.0 eV from the measured one and its dE/dP 7 meV per GPa, though a soft crystal's error per GPa can be many times that."}, "notes": ["The remaining notes are on the crystal's structure and ground state.", "The gap in r²SCAN+rVV10 is typically 20 to 30% too narrow, by our tests."], "caution": "The crystal's structure or ground state is in some doubt; see the notes after the results.", "values": {"gap_slope_with_pressure_meV_per_GPa": -55.1, "gap_slope_with_log_volume_eV": 2.54, "least_direct_gap_slope_with_log_volume_eV": 2.54, "hydrostatic_bulk_modulus_GPa": 46.1}, "structure": {"cell": {"a": 7.016, "b": 4.116, "c": 7.132, "beta": 108.1}, "sites": [["Ca", "1a", 0, 0, 0], ["Y", "1f", 0, 0.5, 0.5], ["Y", "1g", 0.5, 0, 0.5], ["Se", "2m", 0.2419, 0, 0.7342], ["Se", "2n", 0.258, 0.5, 0.2563]], "relaxed_in": "r²SCAN+rVV10", "starting_structure": "a calculated one, made by putting other elements into a structure from the Materials Project or the Crystallography Open Database and relaxing it with the learned potential PET-OMat"}, "ground_state": {"method": "r²SCAN+rVV10", "program": "dft", "energy_above_hull_meV_per_atom": 17, "band_gap_eV": 1.47, "magnetic_order": "none"}, "notes_on_the_results": {"notes": ["With 2% less and more volume (steps of 0.02 in ln V), and the shape and atoms relaxed, the pressure changes by +0.96 and −0.88 GPa, which is a bulk modulus of 46.1 GPa. Each 1% of volume changes a by 0.26%, b by 0.28% and c by 0.42%, and the angles too.", "The r²SCAN+rVV10 gap changes by −53 meV when squeezed and by +49 meV when stretched, so dE/d ln V is 2.54 eV and dE/dP is −55.1 meV per GPa.", "The gap stays direct, so the least direct gap has nearly the same slope.", "The remaining notes are on the crystal's structure and ground state.", "The crystal lies 17 meV per atom above another structure of this formula, one built by analogy with a form of CaY₂S₄, in space group Pnma."]}, "run_times": {"this_property": ["r²SCAN+rVV10 relaxation in a fixed cell, 7 runs (7 atoms, 210 k-points): from 6 s (1 step) to 14 s (4 steps) on 16 vCPUs (AMD EPYC), summing to 71 s.", "r²SCAN+rVV10 single point with band energies, 3 runs (7 atoms, 54 k-points, bands at 55 k-points): 11 to 13 s each on 4 vCPUs (Intel Xeon), summing to 37 s.", "Together these used 21 vCPU-minutes."]}}